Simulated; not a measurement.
{"property": "XPS core-level shifts at a defect", "host": "wurtzite AlN", "formula": "AlN", "space_group": "P6_3mc", "defect": "Li on a site of Al next to Si on a site of Al", "symbol": "Li_Al–Si_Al(-1)", "charge": -1, "series": ["Core-level shifts of Li in wurtzite AlN", "Core-level shifts of Si in wurtzite AlN", "Core-level shifts of the host's atoms around a guest on a site of Al next to Si on a site of Al in wurtzite AlN"], "method": "Every value is calculated by DFT, and not measured, in the plane-wave PAW program VASP 6.6.1. The cell has 160 sites, on a lattice from r²SCAN in our DFT code, with one mean-value k-point, a cutoff of 410 eV and the PAW files Al_GW, Li_GW, N and Si_GW. The start is the lowest state of this charge in an earlier search of many sites, shapes and spins, in r²SCAN and HSE06. Its relaxation is in the meta-GGA r²SCAN, as a closed shell. That state's bonds, charges and core levels are used to choose at most three atoms, within 5.5 Å of the defect. On that structure, r²SCAN, the screened hybrid HSE06 and the GGA PBEsol give each one's binding energy as the difference of two total energies (ΔSCF), without and with a whole core hole. Its electron leaves the cell, the valence electrons relax, and the atoms and the other core electrons are held. The hole has no spin, and there is no spin–orbit coupling. Such an energy holds a constant of the PAW file, so only its shift is given, from a reference in the same supercell. Our own code aligns each cell with the perfect one by its far atoms' core levels, and takes out the potential of a charged defect's images, as Kumagai and Oba's point charges (Phys. Rev. B 89, 195205) in the crystal's calculated static permittivity. Bader charges are from critic2, with the smooth valence density summed in the whole density's basins, so they can differ from all-electron ones. The warm-ups start from neutral atoms' density, which in a charged cell draws a harmless warning from VASP's mixer (BRMIX).", "definitions": "A positive shift is to a higher binding energy. It's that between two peaks of one sample, with one Fermi level, in the limit of few defects. A defect that moves the Fermi level also moves all the peaks together, which isn't counted. A charged defect's own potential is counted, with no screening by free carriers or by a nearby defect of the other sign. The initial-state part is from the Kohn–Sham core level in the ground state, and the screening part is the rest, which is negative where the electrons screen the hole better than at the reference. The final state is the one that an SCF with a closed shell reached, and there are no satellites, widths or intensities. Few atoms lie beside a dilute defect, so a shift doesn't show that its peak could be seen. A small v is a vacancy.", "lab_check": "This method missed its lab check, whose mark was a mean miss of 25%. On 36 shifts of a host's atom with one or two known bonds changed, r²SCAN's mean miss was 0.63 eV, or 56% of the measured shifts' mean size (59% in HSE06 and 52% in PBEsol). Of the 34 that were measured at 0.3 eV or more, it gave 33 the right sign and 1 almost no shift, but it gave the smaller shift of Si–H in silicon the wrong sign. All are lines of O, C, Si, Ge or As, so no metal's line was checked, and none was measured at a lone defect in a bulk crystal. They are of the same bond at a surface, at an interface or in a film, where its strain, screening and charge differ. Our shift was too large in 13 of the 14 where our defect was charged (mostly O–H), and too small in 15 of the 22 where it was neutral. On 6 shifts between two forms of a guest, mostly in heavily doped or implanted samples, r²SCAN's mean miss was 2.55 eV (89%), with every sign right. Most of that miss is from two shifts in SiO₂ between forms of opposite charge, which it made about 2.5 times too large.", "known_error": "In our tests in r²SCAN, a cell about twice as large moved 35 shifts at 16 charged defects by a mean 0.02 eV (1.5% of their mean size) and at most 0.08, and 12 shifts at 6 neutral ones by a mean 0.04 eV (6%) and at most 0.15, at a deep defect in silicon. A cutoff of 600 eV with harder PAW files for the light elements moved 20 shifts by a mean 0.01 eV (0.7%). Like atoms' core levels in the perfect cells differ by up to 0.04 eV, and mostly by under 0.01, so a shift of under 0.1 eV means little. Searching 61 defects again, with three times the random moves, found a lower state at 7 of their 183 stable charges (4%).", "notes": ["In our tests on a few gas molecules, the frozen core of this PAW file for Si made Si 2p shifts about 10% larger than all-electron ΔSCF's in PySCF with bonds to F or Cl, and about 20% with bonds to O."], "lines": [{"line": "Li 1s", "atom": "Li1", "which": "the defect's own Li", "neighbours_in_r²SCAN": "4 N at 2.00 to 2.10 Å", "Bader_charge_in_r²SCAN_e": 0.83, "against": "the line of Li_Al(-2) in the same crystal", "shift_eV": {"r²SCAN": 0.63, "HSE06": 0.63, "PBEsol": 0.61}, "agreement_between_methods": "The three methods agree on the sign. They span 0.02 eV, or 3% of their mean size.", "parts_in_r²SCAN_eV": {"initial_state": 0.61, "screening": 0.02}, "alignment_and_images_included_in_r²SCAN_eV": 0.43, "reference_sites_in_r²SCAN": [{"neighbours": "4 N at 2.02 to 2.06 Å", "Bader_charge_e": 0.83}]}, {"line": "Si 2p", "atom": "Si2", "which": "the defect's own Si", "neighbours_in_r²SCAN": "4 N at 1.70 to 1.80 Å", "Bader_charge_in_r²SCAN_e": 3.02, "against": "the line of Si_Al(+1) in the same crystal", "shift_eV": {"r²SCAN": -1.22, "HSE06": -1.22, "PBEsol": -1.19}, "agreement_between_methods": "The three methods agree on the sign. They span 0.03 eV, or 2% of their mean size.", "parts_in_r²SCAN_eV": {"initial_state": -1.23, "screening": 0.01}, "alignment_and_images_included_in_r²SCAN_eV": -0.89, "reference_sites_in_r²SCAN": [{"neighbours": "4 N at 1.78 Å", "Bader_charge_e": 3.02}]}, {"line": "N 1s", "atom": "N3", "which": "the N whose bonds the defect changes most, or one of several such, which is on or near a site of its own, 1.7 Å from the nearest part of the defect", "neighbours_in_r²SCAN": "1 Si at 1.70 Å, 2 Al at 1.86 to 1.87 Å and 1 Li at 2.10 Å", "Bader_charge_in_r²SCAN_e": -2.34, "against": "the line of N in the perfect crystal", "shift_eV": {"r²SCAN": -0.72, "HSE06": -0.74, "PBEsol": -0.7}, "agreement_between_methods": "The three methods agree on the sign. They span 0.04 eV, or 6% of their mean size.", "parts_in_r²SCAN_eV": {"initial_state": -0.75, "screening": 0.03}, "alignment_and_images_included_in_r²SCAN_eV": -0.47, "reference_sites_in_r²SCAN": [{"neighbours": "4 Al at 1.89 to 1.90 Å", "Bader_charge_e": -2.4}]}], "structure_in_r²SCAN": {"shape": "One Li lies on a 4-fold site of Al, with 4 N at 2.00 to 2.10 Å. One Si lies on a 4-fold site of Al, with 4 N at 1.70 to 1.80 Å. Those two atoms are 3.12 Å apart.", "largest_force_eV_per_Å": 0.03, "nearest_and_most_shifted_atoms": {"columns": "atom, x, y and z (Å from the defect's middle), Bader charge (e), and initial-state shift (eV; Al 2p, Li 1s, N 1s and Si 2p) from its own site in the perfect crystal, or for one of the defect's own atoms from its reference", "rows": ["Li1 -0.796 1.339 0.012 +0.83 +0.61", "Si2 0.796 -1.339 -0.012 +3.02 -1.23", "N3 0.900 0.257 -0.602 -2.34 -0.75", "N4 -0.671 -2.205 -0.568 -2.38 +0.34", "N5 0.787 -1.367 1.781 -2.38 +0.28", "N6 2.258 -2.237 -0.563 -2.38 +0.33", "N7 -2.435 0.383 -0.630 -2.35 -1.67", "N8 -0.772 3.252 -0.626 -2.35 -1.67", "N9 -0.775 1.334 2.053 -2.35 -1.54", "Al10 -2.313 0.455 2.469 +2.40 -0.77", "Al11 0.770 0.426 -2.465 +2.40 -0.46", "Al12 -0.775 3.111 2.466 +2.40 -0.78", "Al13 0.759 0.465 2.461 +2.40 -0.57", "Al14 -2.327 0.448 -2.450 +2.40 -0.78", "Al15 -0.775 3.130 -2.450 +2.40 -0.80", "Al16 2.317 1.312 -0.006 +2.40 -0.47", "Al17 -3.860 1.328 -0.012 +2.40 -0.84", "Al18 -2.305 4.014 -0.011 +2.40 -0.83", "Al19 0.753 4.017 -0.011 +2.40 -0.84"]}, "references": {"Li_Al(-2)": "One Li lies on a 4-fold site of Al, with 4 N at 2.02 to 2.06 Å.", "Si_Al(+1)": "One Si lies on a 4-fold site of Al, with 4 N at 1.78 Å."}, "primitive_cell_Å": ["3.1071 0.0000 0.0000", "-1.5536 2.6908 0.0000", "0.0000 0.0000 4.9789"], "supercell_matrix": [[-4, 0, 0], [1, -2, 2], [2, 5, 0]], "nearest_image_Å": 12.4}, "run_times": ["r²SCAN relaxation in VASP, with core levels and a triplet's single point, 3 runs (160 atoms): 323 to 644 s each on 16 vCPUs (AMD EPYC, Intel Xeon).", "r²SCAN relaxation of the perfect cell in VASP, with core levels (160 atoms): 205 s on 16 vCPUs (AMD EPYC).", "r²SCAN single point in VASP, and its Bader charges in critic2, 4 runs (160 atoms): 228 to 510 s each on 16 vCPUs (AMD EPYC, Intel Xeon).", "r²SCAN single points without a core hole and with each, in VASP, from a semilocal warm-up, 4 runs (160 atoms): 305 to 1,055 s each on 16 vCPUs (AMD EPYC, Intel Xeon).", "HSE06 single point without a core hole, in VASP, from a semilocal warm-up, 4 runs (160 atoms): 424 to 700 s each on 16 vCPUs (AMD EPYC, Intel Xeon).", "HSE06 single point with a core hole, in VASP, from a semilocal warm-up, 6 runs (160 atoms): 400 to 723 s each on 16 vCPUs (AMD EPYC, Intel Xeon).", "PBEsol single points without a core hole and with each, in VASP, from a semilocal warm-up, 4 runs (160 atoms): 100 to 443 s each on 16 vCPUs (AMD EPYC, Intel Xeon).", "PBEsol single point without a core hole, in VASP, from a semilocal warm-up (160 atoms): 59 s on 16 vCPUs (Intel Xeon)."]}